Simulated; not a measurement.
{"formula": "Ag2TeSeS2", "space_group": "Cc", "property": "orbital make-up of the electronic states", "method": {"name": "r²SCAN+rVV10, with Löwdin's projections of the states", "program": "our DFT code", "known_error": "In our tests on 61 crystals, our DFT code and VASP agreed within 0.05 eV on a centre and 1 point on a share nine times in ten, but another choice of orbitals often changes a share by 10 to 60% of itself, and typically moves a centre by 0.1 eV, or by 0.3 for an early metal's d and 0.7 for a metal's p."}, "notes": ["Our DFT code projects the states on free atoms' orbitals, made orthogonal by Löwdin's method, and our own script averages over energy, so counts and shares are approximate.", "A shell's centre is the mean energy of the middle 80% of its filled states, over all its element's atoms, and its marks are the means around their 10% and 90% points. Its count includes its share of the bonds, so a formally empty shell has one too.", "The shares of the highest filled and the lowest empty state are means over any states that are degenerate with them. Those within 0.3 eV can differ, since a flatter band nearby can outweigh that state.", "The rest of the states lies in shells that aren't named, such as most elements' outer s, or in no orbital, as between the atoms. At the lowest empty state it is so large that the named shells are a poor description. Most metals' empty p shells aren't projected on, so their neighbours' counts and shares take in part of that weight.", "These states are calculated without spin–orbit coupling, which would split Se 4p and Te 5p.", "The remaining notes are on the crystal's structure and ground state.", "r²SCAN+rVV10 puts Cu's and Ag's filled d levels too high, so such a compound's gap is typically 0.6 to 1.1 eV too narrow, and can close."], "structure": {"cell": {"a": 6.896, "b": 11.611, "c": 7.983, "beta": 118.52}, "sites": [["Ag", "4a", 0, 0.0183, 0], ["Ag", "4a", 0.049, 0.2982, 0.5391], ["Te", "4a", 0.0299, 0.3433, 0.0321], ["Se", "4a", 0.4427, 0.019, 0.1672], ["S", "4a", 0.4239, 0.3709, 0.1944], ["S", "4a", 0.486, 0.3003, 0.7294]], "relaxed_in": "r²SCAN+rVV10", "starting_structure": "a calculated one from the Open Quantum Materials Database"}, "values": {"filled_shells": {"Ag 4d": {"electrons_per_atom": 9.8, "centre_eV": -3.26, "lower_mark_eV": -4.5, "upper_mark_eV": -1.6}, "Te 5s": {"electrons_per_atom": 1.8, "centre_eV": -12.21, "lower_mark_eV": -15.3, "upper_mark_eV": -5.4}, "Te 5p": {"electrons_per_atom": 3.2, "centre_eV": null, "lower_mark_eV": null, "upper_mark_eV": -1.9}, "Se 4p": {"electrons_per_atom": 4.6, "centre_eV": -2.71, "lower_mark_eV": -5.8, "upper_mark_eV": -0.5}, "S 3p": {"electrons_per_atom": 4.7, "centre_eV": -3.23, "lower_mark_eV": -5.8, "upper_mark_eV": -0.7}}, "shares_within_0.3_eV_of_the_valence_band_top_percent": {"S 3p": 38, "Se 4p": 29, "Ag 4d": 25, "Te 5p": 3, "Te 5s": 1, "the rest": 4}, "shares_within_0.3_eV_of_the_conduction_band_bottom_percent": {"Te 5p": 37, "S 3p": 22, "Se 4p": 13, "Te 5s": 3, "Ag 4d": 3, "the rest": 23}, "shares_of_the_highest_filled_state_percent": {"S 3p": 42, "Se 4p": 28, "Ag 4d": 24, "Te 5p": 3, "the rest": 3}, "shares_of_the_lowest_empty_state_percent": {"Te 5p": 35, "S 3p": 16, "Se 4p": 7, "Ag 4d": 1, "the rest": 40}}, "ground_state": {"method": "r²SCAN+rVV10", "program": "our DFT code", "energy_above_hull_meV_per_atom": 16, "magnetic_order": "none"}, "notes_on_the_results": {"notes": ["Part of Te 5p lies far down, among the s bands, which pull its lower mark down to −11.8 eV, and can pull its centre too, which comes out at −5.23 eV, so neither is given as a value.", "Energies are from the valence-band top, and states are counted down to −12 eV, or −17 for Te 5s, Te 5p, Se 4p and S 3p. A shell may have gaps between its marks, so its centre is a mean and needn't be a level. Weight in a distant band can pull a mark far out, and the centre too.", "The remaining notes are on the crystal's structure and ground state.", "Another structure of this formula, one from OQMD in space group Cc too but with its atoms arranged differently, lies 12 meV per atom below the crystal."]}, "run_times": {"this_property": ["Our DFT code, r²SCAN+rVV10 single point with density of states (12 atoms, 100 k-points, 800-point k-mesh for the density of states): 68 s on 16 vCPUs (AMD EPYC)."]}}